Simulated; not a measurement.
{"formula": "CuCr2O4", "space_group": "I4_1/amd", "property": "band gap and magnetic moments under pressure", "method": {"name": "r²SCAN+U (U = 1 eV on Cr), from cells of slightly less and more volume with the shape and atoms relaxed, at 0 K", "program": "dft", "known_error": "In our tests of r²SCAN on nine mostly stiff crystals without moments, the gap's dE/d ln V was on average 1.0 eV from the measured one and its dE/dP 7 meV per GPa, though a soft crystal's error per GPa can be many times that, and those tests say nothing of a magnet's slopes."}, "notes": ["The remaining notes are on the crystal's structure and ground state.", "r²SCAN binds monovalent Cu in oxides too weakly against divalent Cu and the metal, by about 0.1 eV for each Cu atom in our test against measurement. So it makes Cu₂O unstable against CuO and Cu, though the real one is stable.", "r²SCAN+U can choose the wrong magnetic order, or give one to a crystal that really has none."], "caution": "The crystal's structure or ground state is in some doubt; see the notes after the results.", "structure": {"origin_choice": 2, "cell": {"a": 6.034, "c": 7.817}, "sites": [["Cu", "4a", 0, 0.75, 0.125], ["Cr", "8d", 0, 0, 0.5], ["O", "16h", 0, 0.0357, 0.2483]], "relaxed_in": "r²SCAN+U (U = 1 eV on Cr)", "starting_structure": "a measured one from the Crystallography Open Database"}, "values": {"gap_slope_with_pressure_meV_per_GPa": 8.7, "gap_slope_with_log_volume_eV": -1.59, "least_direct_gap_slope_with_log_volume_eV": -1.91, "log_moment_slope_with_log_volume": 0.25, "hydrostatic_bulk_modulus_GPa": 182}, "measured": ["The measured bulk modulus is 152 GPa, at room temperature, by x-ray diffraction under pressure, on a powder (Efthimiopoulos et al., The Journal of Physical Chemistry C, 2017).", "A bulk modulus that is fitted to volumes under pressure depends on how fast the fit lets it rise with pressure, and can be off by several per cent. At room temperature it also tends to lie below its value at 0 K."], "ground_state": {"method": "r²SCAN+U", "program": "dft", "energy_above_hull_meV_per_atom": 15, "band_gap_eV": 0.13, "magnetic_order": "ferrimagnetic"}, "notes_on_the_results": {"notes": ["With 1% less and more volume (steps of 0.01 in ln V), and the shape and atoms relaxed, in the same magnetic order, the pressure changes by +1.85 and −1.78 GPa, which is a bulk modulus of 182 GPa. Each 1% of volume changes a by 0.20% and c by 0.61%.", "The r²SCAN+U gap changes by +16 meV when squeezed and by −16 meV when stretched, so dE/d ln V is −1.59 eV and dE/dP is 8.7 meV per GPa.", "The least direct gap changes by +19 meV when squeezed and by −19 meV when stretched, so its dE/d ln V is −1.91 eV and its dE/dP is 10.5 meV per GPa.", "The integral of the spin density's size, which is 0.95 μB per atom, changes by −0.25% when squeezed and by +0.25% when stretched, so d ln m/d ln V is 0.25. The net moment doesn't change.", "The remaining notes are on the crystal's structure and ground state.", "The gap depends on the magnetic order: on the k-points of the final runs in r²SCAN+U, an order with opposed spins at +4.4 meV per Cu or Cr atom has a gap about 0.4 eV wider than the given order's.", "The crystal has moments on Cu, which has no U, and in our tests on such compounds so narrow a gap in r²SCAN+U was typically a seventh of HSE06's."]}, "run_times": {"this_property": ["r²SCAN+U relaxation in a fixed cell, 5 runs (14 atoms, 7×7×7 k-mesh, spin-polarised): from 9 s (1 step) to 14 s (3 steps) on 16 vCPUs (AMD EPYC), summing to 54 s.", "r²SCAN+U single point with band energies, 3 runs (14 atoms, 7×7×7 k-mesh, spin-polarised): from 13 s (bands at 109 k-points) to 16 s (bands at 97 k-points) on 16 vCPUs (AMD EPYC), summing to 42 s.", "Together these used 26 vCPU-minutes."]}}